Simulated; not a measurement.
{"formula": "Zr2TiNi4Sb4", "space_group": "I-42m", "property": "shifts of the vibrations at Γ with pressure", "method": {"name": "harmonic modes at Γ, from force constants by perturbation theory in r²SCAN, in cells with 2% less and more volume, with the shape and atoms relaxed", "program": "The DFT code, with our own scripts for the modes and their slopes", "known_error": "In our tests on 14 insulators without moments, half of 62 measured slopes, all under 10 cm⁻¹ per GPa, were met within 0.4, and nine in ten within 1.1."}, "notes": ["A Grüneisen parameter is −d ln ν/d ln V, and a slope is that times the frequency over the bulk modulus, both at zero pressure and 0 K.", "In our tests, two codes' Grüneisen parameters differed by up to 0.15 for lines above 170 cm⁻¹, and mostly by up to 0.4 for those from 90 to 150, and none under 90 was compared. For a line near 90 cm⁻¹ that pressure softens fast, they were −5.9 and −4.4.", "Polar modes are taken at their transverse frequencies.", "The values leave out spin–orbit coupling."], "caution": "The crystal's structure or ground state is in some doubt; see the notes after the results.", "values": {"highest_mode_slope_cm-1_per_GPa": 3.3, "highest_mode_gruneisen_parameter": 1.53, "least_gruneisen_parameter_of_modes_from_50_cm-1": 0.5, "modes": [{"frequency_cm-1": 104, "symmetry": "E", "allowed_in": "Raman and infrared", "gruneisen_parameter": 1.0, "slope_cm-1_per_GPa": 0.9, "kinetic_energy_and_motion": "Sb 80%"}, {"frequency_cm-1": 110, "symmetry": "A1", "allowed_in": "Raman", "gruneisen_parameter": 0.5, "slope_cm-1_per_GPa": 0.5, "kinetic_energy_and_motion": "Sb 91%"}, {"frequency_cm-1": 112, "symmetry": "B2", "allowed_in": "Raman and infrared", "gruneisen_parameter": 1.3, "slope_cm-1_per_GPa": 1.2, "kinetic_energy_and_motion": "Sb 74%, Zr 20%"}, {"frequency_cm-1": 119, "symmetry": "E", "allowed_in": "Raman and infrared", "gruneisen_parameter": 0.9, "slope_cm-1_per_GPa": 0.9, "kinetic_energy_and_motion": "Sb 70%, Zr 26%"}, {"frequency_cm-1": 128, "symmetry": "E", "allowed_in": "Raman and infrared", "gruneisen_parameter": 1.4, "slope_cm-1_per_GPa": 1.5, "kinetic_energy_and_motion": "Sb 76%"}, {"frequency_cm-1": 164, "symmetry": "A2", "allowed_in": "neither Raman nor infrared", "gruneisen_parameter": 1.2, "slope_cm-1_per_GPa": 1.7, "kinetic_energy_and_motion": "Sb 78%, Ni 22%"}, {"frequency_cm-1": 172, "symmetry": "E", "allowed_in": "Raman and infrared", "gruneisen_parameter": 1.71, "slope_cm-1_per_GPa": 2.5, "kinetic_energy_and_motion": "Ni 70%"}, {"frequency_cm-1": 185, "symmetry": "E", "allowed_in": "Raman and infrared", "gruneisen_parameter": 1.37, "slope_cm-1_per_GPa": 2.1, "kinetic_energy_and_motion": "Ni 66%, Zr 24%; stretches Ni–Sb"}, {"frequency_cm-1": 187, "symmetry": "B1", "allowed_in": "Raman", "gruneisen_parameter": 1.5, "slope_cm-1_per_GPa": 2.4, "kinetic_energy_and_motion": "Zr 58%, Ni 42%"}, {"frequency_cm-1": 188, "symmetry": "B2", "allowed_in": "Raman and infrared", "gruneisen_parameter": 1.56, "slope_cm-1_per_GPa": 2.5, "kinetic_energy_and_motion": "Ni 69%, Ti 19%; stretches Ni–Sb"}, {"frequency_cm-1": 210, "symmetry": "B2", "allowed_in": "Raman and infrared", "gruneisen_parameter": 1.46, "slope_cm-1_per_GPa": 2.6, "kinetic_energy_and_motion": "Ni 47%, Sb 25%, Ti 24%; stretches Ni–Sb"}, {"frequency_cm-1": 211, "symmetry": "A1", "allowed_in": "Raman", "gruneisen_parameter": 1.89, "slope_cm-1_per_GPa": 3.4, "kinetic_energy_and_motion": "Ni 94%; stretches Ni–Sb"}, {"frequency_cm-1": 214, "symmetry": "E", "allowed_in": "Raman and infrared", "gruneisen_parameter": 1.65, "slope_cm-1_per_GPa": 3.0, "kinetic_energy_and_motion": "Sb 48%, Ni 41%; stretches Ni–Sb"}, {"frequency_cm-1": 222, "symmetry": "A1", "allowed_in": "Raman", "gruneisen_parameter": 1.19, "slope_cm-1_per_GPa": 2.2, "kinetic_energy_and_motion": "Ni 98%; stretches Ni–Sb"}, {"frequency_cm-1": 223, "symmetry": "B1", "allowed_in": "Raman", "gruneisen_parameter": 2.17, "slope_cm-1_per_GPa": 4.1, "kinetic_energy_and_motion": "Ni 58%, Zr 42%"}, {"frequency_cm-1": 237, "symmetry": "A2", "allowed_in": "neither Raman nor infrared", "gruneisen_parameter": 2.02, "slope_cm-1_per_GPa": 4.0, "kinetic_energy_and_motion": "Ni 78%, Sb 22%; stretches Ni–Sb"}, {"frequency_cm-1": 240, "symmetry": "B2", "allowed_in": "Raman and infrared", "gruneisen_parameter": 1.66, "slope_cm-1_per_GPa": 3.4, "kinetic_energy_and_motion": "Ni 50%, Ti 42%"}, {"frequency_cm-1": 244, "symmetry": "E", "allowed_in": "Raman and infrared", "gruneisen_parameter": 1.98, "slope_cm-1_per_GPa": 4.1, "kinetic_energy_and_motion": "Ni 41%, Zr 36%"}, {"frequency_cm-1": 245, "symmetry": "B2", "allowed_in": "Raman and infrared", "gruneisen_parameter": 1.64, "slope_cm-1_per_GPa": 3.4, "kinetic_energy_and_motion": "Zr 51%, Sb 35%"}, {"frequency_cm-1": 248, "symmetry": "E", "allowed_in": "Raman and infrared", "gruneisen_parameter": 2.23, "slope_cm-1_per_GPa": 4.6, "kinetic_energy_and_motion": "Ti 26%, Zr 26%, Sb 25%"}, {"frequency_cm-1": 256, "symmetry": "E", "allowed_in": "Raman and infrared", "gruneisen_parameter": 1.53, "slope_cm-1_per_GPa": 3.3, "kinetic_energy_and_motion": "Ti 35%, Zr 26%, Sb 20%"}], "bulk_modulus_GPa": 119, "percent_change_of_axes_for_1_percent_of_volume": {"a": 0.33, "c": 0.33}}, "structure": {"cell": {"a": 6.006, "c": 11.909}, "sites": [["Zr", "4d", 0, 0.5, 0.25], ["Ti", "2a", 0, 0, 0], ["Ni", "8i", 0.234, 0.234, 0.1254], ["Sb", "4c", 0, 0.5, 0], ["Sb", "4e", 0, 0, 0.2633]], "relaxed_in": "r²SCAN", "starting_structure": "a calculated one from the Open Quantum Materials Database"}, "ground_state": {"method": "r²SCAN", "program": "dft", "energy_above_hull_meV_per_atom": 13, "magnetic_order": "none"}, "notes_on_the_results": {"notes": ["A separate calculation of its harmonic spectrum, by frozen waves, found no imaginary mode at its own wavevectors.", "The remaining notes are on the crystal's structure and ground state.", "Without spin–orbit coupling, a narrow gap in r²SCAN of a compound of Sb, Te, Hg or Tl can be too wide as well as too narrow."]}, "run_times": {"this_property": ["r²SCAN relaxation in a fixed cell, 5 runs (11 atoms, 200 k-points): from 13 s (2 steps) to 24 s (4 steps) on 16 vCPUs (AMD EPYC), summing to 85 s.", "r²SCAN DFPT Γ-point phonons with their ground state, 3 runs (11 atoms, 5×5×5 k-mesh): 49 to 86 s each on 16 vCPUs (Intel Xeon), summing to 3.1 min.", "Together these used 72 vCPU-minutes."]}}